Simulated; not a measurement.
{"formula": "U3As4", "space_group": "I-43d", "property": "orbital make-up of the electronic states", "method": {"name": "r²SCAN, with Löwdin's projections of the states", "program": "our DFT code", "known_error": "In our tests on 61 crystals, our DFT code and VASP agreed within 0.05 eV on a centre and 1 point on a share nine times in ten, but another choice of orbitals often changes a share by 10 to 60% of itself, and typically moves a centre by 0.1 eV, or by 0.3 for an early metal's d and 0.7 for a metal's p."}, "notes": ["Our DFT code projects the states on free atoms' orbitals, made orthogonal by Löwdin's method, and our own script averages over energy, so counts and shares are approximate.", "A shell's centre is the mean energy of the middle 80% of its filled states, over all its element's atoms, and its marks are the means around their 10% and 90% points. Its count includes its share of the bonds, so a formally empty shell has one too.", "Energies are from the Fermi level, and states are counted down to −12 eV, or −17 for U 6d, As 4s and As 4p. A shell may have gaps between its marks, so its centre is a mean and needn't be a level. Weight in a distant band can pull a mark far out, and the centre too.", "In reality the 5f states of U are much changed by spin–orbit coupling and by correlation, which are left out, so their figures are only a rough guide.", "Densities of states are of both spins, and are converged to about 5%, except beside narrow peaks and in dips. Those at the Fermi level are averaged over about 0.1 eV, so beside a steep edge they take in its tail.", "The rest of the states lies in shells that aren't named, such as most elements' outer s, or in no orbital, as between the atoms. Most metals' empty p shells aren't projected on, so their neighbours' counts and shares take in part of that weight.", "The d shell of U is wide enough to take in part of the neighbours' states, so its weight in the filled states and at the Fermi level can be too high.", "The remaining notes are on the crystal's structure and ground state.", "A partly filled 5f shell has several states in r²SCAN, and a calculation can end in one that is up to 0.1 eV per atom above the lowest, with another gap and another ranking of the magnetic orders. In our tests, r²SCAN's volumes for metals with moments on uranium ran from 4% too small to 7% too large.", "DFT can miss strong correlation in the 5f bands of uranium, so the real states at the Fermi level may be quite different.", "r²SCAN can give a metal moments that are too large, or that the real one lacks, and can choose the wrong order."], "caution": "The crystal's structure or ground state is in some doubt; see the notes after the results.", "values": {"filled_shells": {"U 6d": {"electrons_per_atom": 2.6, "centre_eV": null, "lower_mark_eV": null, "upper_mark_eV": -0.9}, "U 5f": {"electrons_per_atom": 2.9, "centre_eV": -0.69, "lower_mark_eV": -2.2, "upper_mark_eV": -0.2}, "As 4s": {"electrons_per_atom": 1.4, "centre_eV": -10.43, "lower_mark_eV": -11.3, "upper_mark_eV": -8.5}, "As 4p": {"electrons_per_atom": 3.4, "centre_eV": -2.54, "lower_mark_eV": -4.3, "upper_mark_eV": -0.9}}, "states_at_the_fermi_level_per_eV_per_atom": 0.45, "mean_states_per_eV_per_atom_in_ranges_from_the_fermi_level": {"−1.5 to 0 eV": 1.2, "−0.3 to 0 eV": 1.11, "0 to 0.3 eV": 0.64, "0 to 1.5 eV": 1.33}, "shares_at_the_fermi_level_percent": {"U 5f": 79, "U 6d": 11, "As 4p": 9, "As 4s": 1, "the rest": 1}, "states_at_the_fermi_level_per_eV_per_atom_of_its_element": {"U 6d": 0.11, "U 5f": 0.83, "As 4s": 0.004, "As 4p": 0.072}}, "structure": {"cell": {"a": 8.608}, "sites": [["U", "12a", 0.375, 0, 0.25], ["As", "16c", 0.0792, 0.0792, 0.0792]], "relaxed_in": "r²SCAN", "starting_structure": "a calculated one from the Materials Project"}, "ground_state": {"method": "r²SCAN", "program": "our DFT code", "energy_above_hull_meV_per_atom": 0, "magnetic_order": "ferromagnetic"}, "notes_on_the_results": {"notes": ["Part of U 6d lies far down, among the s bands, which pull its lower mark down to −10.4 eV, and can pull its centre too, which comes out at −3.47 eV, so neither is given as a value.", "Within 1.5 eV of the Fermi level the density of states, per eV and atom and averaged over about 0.1 eV, is highest (2.85) at +1.25 eV. Within 1.5 eV of the Fermi level it is lowest (0.42) at −0.80 eV.", "The remaining notes are on the crystal's structure and ground state.", "The ground state's moments on uranium are the spins alone, without the orbital moments that spin–orbit coupling brings. The real moments on uranium, and their order, may be quite different, and in many such metals they vanish.", "Spin–orbit coupling takes the ground state's density of states at the Fermi level from 0.45 to 0.60 per eV per atom."]}, "run_times": {"this_property": ["Our DFT code, r²SCAN single point with density of states (14 atoms, 6×6×6 k-mesh, 11×11×11 k-mesh for the density of states, spin-polarised): 2.2 min on 16 vCPUs (AMD EPYC)."]}}